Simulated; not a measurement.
{"formula": "Ba3SrSi2", "space_group": "Pmc2_1", "property": "Seebeck coefficient against doping and temperature", "of": {"carriers": "holes"}, "method": {"name": "Boltzmann equation at a constant relaxation time, on HSE06's bands with spin–orbit coupling, as our own script fitted them to its levels and r²SCAN's", "program": "The DFT code and BoltzTraP2 26.3.1", "known_error": "In our tests on 16 doped crystals with gaps under 1 eV in r²SCAN, it missed 66 measured coefficients by 20 μV/K in the median, and nine in ten by under 70. Our checks add no k-points between the lines that a note describes, so a value can occasionally be off by several times what they show, above all where many bands cross near an edge, as in a supercell."}, "notes": ["The undoped values hang on the gap, and the coefficient above all on the assumption that electrons and holes have the same relaxation time. At 300 K they hold only for a perfect crystal, since a real one's defects can outnumber so few carriers.", "Each mass is that of one parabolic band with as many holes and the same conductivity or Seebeck coefficient. Those are of the holes alone, and count the undoped crystal's own among them.", "The values without an axis are for grains of all orientations side by side.", "While one sign of carrier conducts, the coefficient depends on how the relaxation time changes with energy, and not on its length. The second set of values has scattering in proportion to the density of states, which in doped crystals missed measurements by more, nearly always falling short, and sometimes had the wrong sign.", "Doping only moves the Fermi level in the static crystal's bands, which is crude at 10²¹ per cm³. Phonon drag and polarons are left out, and whether the crystal can be so doped or so heated isn't calculated."], "caution": "Some of these results are doubtful; see the notes after them.", "structure": {"cell": {"a": 5.372, "b": 10.114, "c": 8.278}, "sites": [["Ba", "2a", 0, 0.0798, 0], ["Ba", "2a", 0, 0.3345, 0.3673], ["Ba", "2b", 0.5, 0.1685, 0.6642], ["Sr", "2b", 0.5, 0.4166, 0.0308], ["Si", "2a", 0, 0.3514, 0.7741], ["Si", "2b", 0.5, 0.1528, 0.2586]], "relaxed_in": "r²SCAN", "starting_structure": "a calculated one from the Alexandria database"}, "values": {"net_doping_per_cm3": [1e+18, 1e+19, 1e+20, 1e+21], "seebeck_coefficient_microvolt_per_K": {"300 K": [477, 283, 120, 67], "600 K": [553, 413, 233, 116], "900 K": [null, 354, 313, 156]}, "seebeck_coefficient_with_scattering_by_density_of_states_microvolt_per_K": {"300 K": [422, 228, 56, -31], "600 K": [406, 316, 129, -11], "900 K": [-254, 121, 194, 32]}, "seebeck_coefficient_by_axis_microvolt_per_K": {"a": {"300 K": [466, 271, 106, 51], "600 K": [542, 388, 208, 100], "900 K": [-10, 365, 293, 146]}, "b": {"300 K": [488, 292, 124, null], "600 K": [555, 419, 238, null], "900 K": [null, null, null, null]}, "c": {"300 K": [502, 308, 154, 86], "600 K": [573, 460, 278, 132], "900 K": [-133, 349, 340, 164]}}, "conductivity_over_relaxation_time_1e18_per_ohm_m_s": {"300 K": [0.036, 0.36, 3.2, 18], "600 K": [0.028, 0.26, 2.4, 15], "900 K": [0.14, 0.21, 1.6, 12]}, "conductivity_over_relaxation_time_by_axis_1e18_per_ohm_m_s": {"a": {"300 K": [0.064, 0.63, 5.2, 21], "600 K": [0.043, 0.4, 3.5, 17], "900 K": [0.17, 0.28, 2.2, 14]}, "b": {"300 K": [0.027, 0.27, 2.6, null], "600 K": [0.022, 0.21, 1.9, null], "900 K": [0.13, null, null, null]}, "c": {"300 K": [0.018, 0.18, 1.9, 19], "600 K": [0.019, 0.18, 1.7, 15], "900 K": [0.13, 0.17, 1.4, 11]}}, "undoped_seebeck_coefficient_microvolt_per_K": {"300 K": -156, "600 K": -136, "900 K": -155}, "undoped_seebeck_coefficient_with_scattering_by_density_of_states_microvolt_per_K": {"300 K": -503, "600 K": -346, "900 K": -285}, "undoped_seebeck_coefficient_by_axis_microvolt_per_K": {"a": {"300 K": null, "600 K": -45, "900 K": -86}, "b": {"300 K": -146, "600 K": null, "900 K": null}, "c": {"300 K": -561, "600 K": -245, "900 K": -205}}, "undoped_conductivity_over_relaxation_time_1e18_per_ohm_m_s": {"300 K": 1.1e-05, "600 K": 0.011, "900 K": 0.15}, "undoped_conductivity_over_relaxation_time_by_axis_1e18_per_ohm_m_s": {"a": {"300 K": 1.6e-05, "600 K": 0.014, "900 K": 0.18}, "b": {"300 K": 8.2e-06, "600 K": 0.0091, "900 K": 0.13}, "c": {"300 K": 9.2e-06, "600 K": 0.0096, "900 K": 0.14}}, "undoped_carriers_of_each_sign_per_cm3": {"300 K": 130000000000000.0, "600 K": 1.6e+17, "900 K": 2.8e+18}, "fermi_level_below_the_valence_band_top_eV": {"300 K": [-0.08, -0.02, 0.07, 0.22], "600 K": [-0.23, -0.11, 0.02, 0.19], "900 K": [-0.34, -0.25, -0.07, 0.14]}, "conductivity_mass_in_electron_masses": {"300 K": [0.78, 0.79, 0.87, 1.5], "600 K": [1.1, 1.1, 1.2, 1.9], "900 K": [1.7, 1.7, 1.8, 2.4]}, "seebeck_mass_in_electron_masses": {"300 K": [0.88, 0.89, 0.97, 2.3], "600 K": [1.2, 1.2, 1.4, 2.2], "900 K": [null, 1.7, 1.8, 2.2]}, "highest_power_factor_over_relaxation_time_1e10_W_per_m_K2_s": {"300 K": 8.1, "600 K": 20, "900 K": null}, "doping_at_that_power_factor_per_cm3": {"300 K": 1e+21, "600 K": 9e+20, "900 K": null}, "seebeck_coefficient_at_that_power_factor_microvolt_per_K": {"300 K": 68, "600 K": 119, "900 K": null}, "with_a_coefficient_of_at_least_100_microvolt_per_K": {"highest_power_factor_over_relaxation_time_1e10_W_per_m_K2_s": {"300 K": 4.8}, "doping_at_that_power_factor_per_cm3": {"300 K": 2e+20}, "seebeck_coefficient_at_that_power_factor_microvolt_per_K": {"300 K": 100}}, "gap_of_these_bands_eV": 0.6}, "ground_state": {"method": "r²SCAN", "program": "dft", "energy_above_hull_meV_per_atom": 34, "magnetic_order": "none"}, "notes_on_the_results": {"notes": ["The bands are r²SCAN's, corrected by a fit to HSE06's own levels at 48 k-points. Near the edges the fit misses a point that is left out of it by about 8 meV, on average.", "The bands have a gap of 0.60 eV, against a gap of 0.42 eV in r²SCAN with spin–orbit coupling. HSE06 was made self-consistent on a thin k-mesh, which can widen a narrow gap by about 0.05 eV.", "Within 0.3 eV of their top, the valence bands have maxima at Γ (one valley), at the zone-boundary point k = (0.5, 0, 0) (one valley, 0.11 eV lower), at a point near k = (0, 0.33, 0.04) (2 valleys, in one spin–orbit branch, 0.19 eV lower), at a point near k = (0, 0.33, 0.04) (2 valleys, in one spin–orbit branch, 0.21 eV lower) and further off at other points. Here k is in the reciprocal axes of the conventional cell. Valleys with a barrier of under 15 meV between them count as one. Where the coupling parts the spins, a valley that is named for a point may lie beside it. Where two bands cross, the interpolation can make the crossing look like a valley.", "The sums count the calculated bands' states within 1.2 eV of the band edges, with BoltzTraP2's limit on the Fermi function's argument (fd._FD_XMAX) set to 60. For the second set, our script finds the mean squared velocity at each energy in bins of 0.005 meV, on up to eight randomly shifted k-meshes.", "BoltzTraP2 interpolated the bands from 268 k-points that symmetry leaves distinct, and misses further points near the edges by about 1 meV. The crystal's lattice planes lie up to 10.1 Å apart, so each k-point near a band edge was put on a line of 12 across the zone, at right angles to those planes. As a check, the sums were repeated with lines of half as many, and with a Fourier series that is smoother from one line to the next, each time with other random shifts. That changes the given tables of Seebeck coefficients and conductivities by 5% or less, with a coefficient's size taken as at least 86 μV/K and at most 500. Any that it changes by over 5%, or doesn't give, is null, as is an axis's coefficient wherever its conductivity is. So is any mass or power factor that rests on one, or itself changes by over 10%, or whose best doping isn't settled.", "The undoped crystal's own electrons and holes change the coefficient by 10 μV/K or more up to 10¹⁸ per cm³ at 600 K and up to 10¹⁹ at 900 K, and the second set's often at heavier doping and lower temperature too. Those values, of which some even have their sign reversed, hang on the gap, and on giving electrons and holes the same relaxation time.", "The highest power factor is sought among the dopings of 10¹⁷ to 10²¹ per cm³ that give the coefficient the carriers' own sign, and leave the Fermi level within 0.5 eV of the gap. At 300 K its coefficient is under 100 μV/K in size, so the carriers' own conduction of heat would leave a poor thermoelectric.", "The remaining notes are on the crystal's structure and ground state.", "In r²SCAN, a gap as narrow as this crystal's is often half the real one, or less."]}, "run_times": {"this_property": ["r²SCAN+SOC single point with band energies, 5 runs (12 atoms, 54 k-points): from 13 s (bands at 8 k-points) to 61 s (bands at 66 k-points) on 16 vCPUs, summing to 2.7 min.", "Gaussian-process model of a hybrid's correction to the bands, 4 runs: 1 to 3 s each on 4 vCPUs (Intel Xeon), summing to 8 s.", "HSE06+SOC single point with band energies, 3 runs (12 atoms, 12 k-points, light settings): from 2.5 min to 3.1 min (both of those: bands at 12 k-points) on 16 vCPUs, summing to 8.6 min.", "r²SCAN+SOC single point with band energies, 2 runs (12 atoms, 54 k-points, bands at 91 k-points): 2.7 to 3.9 min each on 16 vCPUs (Intel Xeon).", "BoltzTraP2, band interpolation and Boltzmann transport, 3 runs (12 atoms, 36 bands): from 14 s (167 irreducible k-points) to 18 s (268 irreducible k-points) on 4 vCPUs (AMD EPYC), summing to 46 s.", "BoltzTraP2, band interpolation and search for valleys (12 atoms, 36 bands, 92 irreducible k-points): 3 s on 4 vCPUs (AMD EPYC).", "Together these used 4.8 vCPU-hours."]}}